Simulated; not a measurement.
{"reaction": "InH2(NHtBu) → InH + tBuNH2", "what": "Reductive elimination of H–NHtBu from (tert-butylamido)dihydridoindium, in the gas", "ligands": {"NHtBu": "tert-butylamido"}, "about": "Each species is calculated as one uncharged molecule in vacuum, in its lowest form found, whatever its form in a real solid, liquid or vapour. Molecules are chosen to fill series, and some have never been made.", "series": ["Reductive elimination of H–NHtBu from MH2(NHtBu), in the gas", "Reductive elimination of H–X from InH2X, in the gas"], "method": {"program": "The DFT code, in Gaussian basis sets, with all electrons and scalar relativity (X2C).", "structures": "Shapes, conformers and spins were searched with the learned potential OrbMol-v2. The lowest few of each spin were then relaxed in PBE0-D3(BJ), which also gave the harmonic vibrations. That used x2c-TZVPPall on C and H, and the energies' basis on other atoms.", "energies": "Single points on those structures, each with a search for lower electronic states, in x2c-TZVPPall (quadruple zeta from K on) with added diffuse functions, and with no counterpoise correction. Open shells are unrestricted, and so is a singlet where that lowers it. Each species has the spin that is lowest in ωB97M-V, which is the main method. ωB97M(2) is a double hybrid.", "CCSD(T)": "On restricted Hartree–Fock orbitals, in x2c-TZVPPall, plus MP2's change on going to x2c-QZVPPall with added diffuse functions. Hf to Hg instead have cc-pwCVTZ-PP and cc-pwCVQZ-PP, with core potentials. The valence is correlated, with any shells just under it, and the rest is frozen. It isn't extrapolated to a complete basis.", "thermal_terms": "An ideal gas at 1 bar, of rigid rotors with PBE0-D3(BJ)'s unscaled harmonic vibrations. The entropy of modes under about 100 cm⁻¹ is damped by Grimme's formula. Only one conformer counts, so entropies and free energies of floppy molecules are rough. All the methods share these terms, and the spin–orbit shift.", "charges_and_bond_orders": "Intrinsic charges and spin populations come from the DFT code's own form of intrinsic atomic orbitals, and bond orders are Wiberg–Mayer indices in similar orbitals.", "spin_orbit_coupling": "Its shift is that of self-consistent two-component PBE0, in a triple-zeta basis with spin–orbit core potentials on heavy atoms. A light degenerate radical has its first-order lowering instead, and a free F, Cl or Br atom has its hydride's shift plus that lowering (an atom's from the DFT code's built-in PBE atom)."}, "check_against_measurements": "This reaction counts as unchecked, as the check had too few cases like it. On 16 measured enthalpies of reductive elimination (of H2, CH4, SiH4 or a halogen, mostly from groups 13 and 14), ωB97M-V is off by a mean of 11 kJ/mol (3.7%), and passes the marks that were set beforehand.", "check_of_the_search": "Of 139 random reactions that were searched again, with 2.5 times the effort and other random starts, 0 of 263 species and 2 of 32 saddles came out over 4 kJ/mol lower. The largest fall in a barrier was 41 kJ/mol (13%). The reaction enthalpies moved by a mean of 0.1 kJ/mol (0.04%). That leaves out 1 whose repeat hadn't ended.", "products_less_reactants": {"enthalpy_at_298_K_kJ_per_mol": {"ωB97M-V": 25.8, "PBE0-D3(BJ)": 22.5, "r²SCAN-D4": 34.1, "ωB97M(2)": 27.0, "CCSD(T)": 17.1}, "agreement": "The 5 values agree on its sign. They span 17 kJ/mol, or 66% of ωB97M-V's.", "its_parts_kJ_per_mol": {"ωB97M-V electronic energy": 18.1, "spin–orbit shift": 0.0, "PBE0-D3(BJ) zero-point energy": 6.0, "heating to 298 K": 1.6}, "PBE0-D3(BJ)_entropy_at_298_K_J_per_mol_K": 138, "ωB97M-V_Gibbs_energy_at_1_bar_kJ_per_mol": {"298 K": -15, "500 K": -44, "700 K": -71}, "D3(BJ)_dispersion's_part_of_PBE0's_value_kJ_per_mol": 8.9}, "barrier": {"path": "One step, in the reactant's spin, in which a hydrogen moves from the centre to the ligand, which leaves. No other mechanism was searched, and one may be faster.", "search": "It's the lowest found in 24 tries with the learned potential OrbMol-v2, refined in PBE0-D3(BJ). Only the potential's own saddle, which lies close by, was followed downhill to both sides.", "check_against_measurements": "This reaction counts as unchecked, as the check had too few cases like it. A check on 9 measured activation energies (of β-hydride elimination from alkyls of B, Al and Ga, and of the decay of SiH4, Si2H6 and GeH4) missed its marks, as only 5 gave a saddle in PBE0. With ωB97M-V added for such saddles, 9 of the same cases give one, and ωB97M-V is off by a mean of 10 kJ/mol (6.3%), and most on Si2H6, whose saddle lies under its products. Its changes between like molecules are 83% off, and too few are clear for a verdict.", "from_the_separate_reactants_to_the_saddle_without_tunnelling": {"enthalpy_at_298_K_kJ_per_mol": {"ωB97M-V": 208.3, "PBE0-D3(BJ)": 187.4, "r²SCAN-D4": 176.0, "ωB97M(2)": 202.8, "CCSD(T)": 189.5}, "agreement": "The 5 values agree on its sign. They span 32 kJ/mol, or 16% of ωB97M-V's.", "its_parts_kJ_per_mol": {"ωB97M-V electronic energy": 214.2, "spin–orbit shift": 0.0, "PBE0-D3(BJ) zero-point energy": -5.4, "heating to 298 K": -0.5}, "PBE0-D3(BJ)_entropy_at_298_K_J_per_mol_K": 5, "ωB97M-V_Gibbs_energy_at_1_bar_kJ_per_mol": {"298 K": 207, "500 K": 207, "700 K": 207}, "D3(BJ)_dispersion's_part_of_PBE0's_value_kJ_per_mol": -0.2}, "saddle_in_PBE0-D3(BJ)": {"imaginary_wavenumber_cm⁻¹": 1267, "breaking": [{"bond": "In–H", "length_Å": 1.791, "order": 0.68}, {"bond": "In–N", "length_Å": 2.204, "order": 0.85}], "forming": [{"bond": "N–H", "length_Å": 1.637, "order": 0.27}], "moving_hydrogen's_intrinsic_charge_e": 0.04, "centre's_intrinsic_charge_e": 0.4, "atoms_Å": "In 0.000 0.000 0.000; H 0.054 1.308 -1.222; H 0.796 -0.790 1.339; C 3.008 1.679 -2.974; C 2.772 0.600 -1.923; C 3.386 -0.722 -2.389; C 3.399 1.014 -0.599; N 1.338 0.413 -1.703; H 4.076 1.835 -3.147; H 2.568 2.625 -2.654; H 2.552 1.397 -3.927; H 2.940 -1.041 -3.334; H 3.211 -1.504 -1.648; H 4.464 -0.622 -2.539; H 3.218 0.255 0.166; H 2.978 1.961 -0.255; H 4.478 1.139 -0.700; H 0.854 0.268 -2.585"}}, "rates": {"method": "Transition-state theory for this one path, with no tunnelling or recrossing. It's capped where the step or its reverse would outrun the collisions of hard spheres 5 Å across. It's the forward rate alone, in the high-pressure limit, so a small molecule at a reactor's pressure can be far slower, and a surface far faster. The rates aren't checked against measurements, and an error of 10 kJ/mol changes one 8-fold at 300 °C. The methods share their entropies, whose error can be tenfold too, and isn't in the spread.", "200 °C": {"log10_of_the_rate_per_s": {"ωB97M-V": -9.8, "PBE0-D3(BJ)": -7.5, "r²SCAN-D4": -6.2, "ωB97M(2)": -9.2, "CCSD(T)": -7.7}, "spread_across_methods_in_powers_of_ten": 3.6, "in_ωB97M-V": {"set_by": "the saddle", "ΔH_kJ_per_mol": 207, "log10_of_the_prefactor_of_exp(−ΔH/RT)_per_s": 13.1}}, "300 °C": {"log10_of_the_rate_per_s": {"ωB97M-V": -5.8, "PBE0-D3(BJ)": -3.9, "r²SCAN-D4": -2.8, "ωB97M(2)": -5.3, "CCSD(T)": -4.0}, "spread_across_methods_in_powers_of_ten": 2.9, "in_ωB97M-V": {"set_by": "the saddle", "ΔH_kJ_per_mol": 206, "log10_of_the_prefactor_of_exp(−ΔH/RT)_per_s": 13.1}}, "400 °C": {"log10_of_the_rate_per_s": {"ωB97M-V": -2.9, "PBE0-D3(BJ)": -1.3, "r²SCAN-D4": -0.4, "ωB97M(2)": -2.5, "CCSD(T)": -1.4}, "spread_across_methods_in_powers_of_ten": 2.5, "in_ωB97M-V": {"set_by": "the saddle", "ΔH_kJ_per_mol": 206, "log10_of_the_prefactor_of_exp(−ΔH/RT)_per_s": 13.1}}}, "species": [{"species": "InH2(NHtBu)", "name": "(tert-butylamido)dihydridoindium", "formula": "C4H12InN", "spin": "singlet", "starts_relaxed": {"by the learned potential": 32, "by DFT, until clearly higher": 3}, "in_PBE0-D3(BJ)": {"bonds_to_the_centre": [{"ligand": "H", "count": 2, "distances_Å": {"In–H": 1.71}, "bond_order": 0.93, "relaxed_force_constant_N_per_m": 198, "ligand's_intrinsic_charge_e": -0.17}, {"ligand": "NHtBu", "count": 1, "distances_Å": {"In–N": 2.016}, "bond_order": 1.04, "relaxed_force_constant_N_per_m": 294, "ligand's_intrinsic_charge_e": -0.31}], "angles_degrees": {"H–In–H": [129], "H–In–N": [111, 120]}, "centre's_charge_e": {"intrinsic": 0.66, "Bader": 1.23}, "dipole_moment_D": 0.54, "highest_filled_level_eV": -6.38, "orbital_gap_eV": 5.25, "zero_point_energy_kJ_per_mol": 392.8, "entropy_at_298_K_J_per_mol_K": 394, "strongest_harmonic_infrared_bands_[cm⁻¹,km/mol]": [[481, 157], [568, 174], [1263, 131], [1833, 196], [1853, 132]], "atoms_Å": "In 0.000 0.000 0.000; H -0.231 -1.161 -1.234; H -1.151 0.689 1.072; C 3.012 -0.531 -1.380; C 3.144 0.501 -0.272; C 3.685 1.807 -0.858; C 4.121 -0.018 0.786; N 1.845 0.738 0.337; H 2.325 -0.185 -2.157; H 3.980 -0.718 -1.845; H 2.635 -1.479 -0.990; H 4.672 1.665 -1.303; H 3.007 2.185 -1.625; H 3.773 2.568 -0.079; H 4.219 0.703 1.602; H 3.758 -0.957 1.207; H 5.115 -0.185 0.364; H 1.913 1.420 1.079"}}, {"species": "InH", "name": "indium monohydride", "formula": "HIn", "spin": "singlet", "spins_tried": ["singlet", "triplet"], "starts_relaxed": {"by the learned potential": 14, "by DFT, until clearly higher": 2}, "in_PBE0-D3(BJ)": {"bonds_to_the_centre": [{"ligand": "H", "count": 1, "distances_Å": {"In–H": 1.851}, "bond_order": 0.94, "relaxed_force_constant_N_per_m": 124, "ligand's_intrinsic_charge_e": -0.24}], "centre's_charge_e": {"intrinsic": 0.24, "Bader": 0.5}, "dipole_moment_D": 0.8, "highest_filled_level_eV": -5.7, "orbital_gap_eV": 3.95, "zero_point_energy_kJ_per_mol": 8.7, "entropy_at_298_K_J_per_mol_K": 208, "strongest_harmonic_infrared_bands_[cm⁻¹,km/mol]": [[1454, 933]], "atoms_Å": "In 0.000 0.000 0.000; H -0.971 0.899 1.295"}}, {"species": "tBuNH2", "name": "tert-butylamine", "formula": "C4H11N", "smiles": "CC(C)(C)N", "spin": "singlet"}], "run_times": ["search over shapes, conformers and spins, with the learned potential OrbMol-v2, 3 runs (2 to 18 atoms): 8 to 115 s each on 4 vCPUs (AMD EPYC, Intel Xeon).", "PBE0-D3(BJ) relaxations and vibrations, in the DFT code (18 atoms): 296 s on 8 vCPUs (AMD EPYC).", "single points in four functionals, with PBE0's charges and bond orders, in the DFT code, 2 runs (18 atoms): 123 to 187 s each on 8 vCPUs (AMD EPYC).", "PBE0-D3(BJ) relaxations and vibrations, in the DFT code, 2 runs (2 to 16 atoms): 30 to 31 s each on 4 vCPUs (AMD EPYC).", "single points in four functionals, with PBE0's charges and bond orders, in the DFT code, 2 runs (2 to 16 atoms): 29 to 60 s each on 4 vCPUs (AMD EPYC).", "PBE0 single points without and with spin–orbit coupling, in the DFT code, 4 runs (2 to 18 atoms): 4 to 19 s each on 4 vCPUs (AMD EPYC).", "CCSD(T) in a triple-zeta basis, and MP2 in a quadruple-zeta one, in the DFT code, 3 runs (16 to 18 atoms): 29 to 285 s each on 16 vCPUs (AMD EPYC).", "CCSD(T) in a triple-zeta basis, and MP2 in a quadruple-zeta one, in the DFT code (2 atoms): 6 s on 4 vCPUs (AMD EPYC).", "search for the saddle point, with the learned potential OrbMol-v2 (18 atoms): 304 s on 4 vCPUs (AMD EPYC).", "PBE0-D3(BJ) saddle search and vibrations, in the DFT code (18 atoms): 114 s on 8 vCPUs (AMD EPYC)."]}